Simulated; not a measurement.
{"material": "amorphous Ta₈₂Al₁₈ oxide", "family": "optical oxide films and glasses", "design": {"base": "Ta", "second": "Al", "second_percent": 18, "third": null, "third_percent": 0, "fourth": null, "fourth_percent": 0}, "nominal_atomic_percent": {"Al": 5.42, "O": 69.88, "Ta": 24.7}, "method": "One cell of this glass, which learned potentials quenched from the melt and DFT then relaxed. One cell's values scatter about the glass's. Springs kept the hot anions from pairing. So fast a quench leaves more disorder than a real glass has, and the composition may really crystallise or unmix. VASP then calculated the cells in r²SCAN+rVV10 at one k-point, without spin. A cell counts as relaxed if no force is over 0.15 eV/Å. A learned potential proposes how the ions follow a strain or a field, and directions in which it slides are pinned. That can leave one cell's modulus a fifth too high. The moduli are Voigt's averages, an upper bound. Neighbours are counted within 1.32 times the cation's usual distance to its three nearest anions, and their means are over the cations. The mean bond length averages each kind of bond's median. The formation energy is from the elements' crystals and molecules, whose runs had their own cutoff and k-meshes, with no correction. The electrons' responses are plain r²SCAN's. The spectrum is of independent electrons on a finer mesh, with the empty bands raised by HSE06's shift. Tauc's line is fitted where α is 30,000 to 200,000 per cm, and no gap is given where it ends well below the cells' lowest transitions. The index is at 633 nm, from ε∞ in a finite field, with that spectrum's dispersion.", "check_against_measurements": {"summary": "Against measurements on dense films and bulk glasses of oxides and oxynitrides, this method's mean error, and its root-mean-square error in a change, were: density 1% low and 5% (45 cases); Young's modulus 18% low and 21% (29 cases); index 1% high and 3% (34 cases); dielectric constant κ 3% low and 37% (76 cases); Tauc gap 13% low and 23% (31 cases, and 1 with no value). Over amorphous materials of all sorts, they were 1% high and 2% for 50 bond lengths, and 1% high and 13% for 53 coordination numbers. No formation energy or thermal conductivity was compared.", "properties": {"density": {"bar": "met", "least_change_taken_as_resolved": "12%"}, "Young's modulus": {"bar": "missed, with an error in a change of 21% (23% among films), against a bar of 11% and 64% for predicting no change", "least_change_taken_as_resolved": "26%"}, "refractive index": {"bar": "missed, with an error in a change of 4.1% among films, against a bar of 3.5% and 19% for predicting no change", "least_change_taken_as_resolved": "7%"}, "dielectric constant κ": {"bar": "missed, with an error in a change of 37% (45% among films), against a bar of 15% and 90% for predicting no change", "least_change_taken_as_resolved": "57%"}, "Tauc gap": {"bar": "missed, with an error in a change of 23%, against a bar of 9% and 39% for predicting no change", "least_change_taken_as_resolved": "26%"}, "mean bond length": {"bar": "missed, with an error in a change of 2.7% among films, against a bar of 2% and 22% for predicting no change", "least_change_taken_as_resolved": "4%"}, "mean coordination number": {"bar": "missed, with an error in a change of 13% (15% among films), against a bar of 10% and 69% for predicting no change", "least_change_taken_as_resolved": "17%"}}}, "atoms_in_the_cell": {"Al": 5, "O": 70, "Ta": 25}, "density_g_per_cm3": 6.9, "youngs_modulus_gpa": 85.449, "mean_coordination": 5.4, "mean_bond_length_angstrom": 1.936, "formation_energy_ev_per_atom": -3.031, "static_dielectric_constant": 14.377, "refractive_index": 2.015, "tauc_gap_ev": 4.774, "bulk_modulus_gpa": 67.906, "shear_modulus_gpa": 33.113, "electronic_dielectric_constant": 3.905, "hse06_gap_between_levels_at_gamma_ev": 4.909, "failures": [], "structure_from_the_learned_potential": {"cubic_cell_side_angstrom": 11.237, "positions_angstrom": {"Al": [[9.964, 0.016, 1.047], [6.779, 10.497, 1.318], [0.496, 2.094, 6.83], [1.574, 10.163, 2.341], [8.29, 4.394, 4.564]], "O": [[7.873, 9.362, 8.96], [1.097, 8.671, 1.535], [7.361, 2.506, 2.418], [7.884, 5.406, 8.436], [7.359, 5.054, 3.149], [2.501, 9.521, 6.905], [2.816, 3.78, 10.139], [5.77, 4.58, 0.007], [2.578, 7.04, 8.41], [1.004, 0.579, 6.112], [2.901, 0.544, 10.311], [9.129, 5.987, 4.69], [5.292, 4.877, 7.433], [7.646, 0.128, 4.485], [10.317, 8.474, 4.962], [4.596, 2.25, 8.127], [6.24, 1.374, 6.026], [9.723, 3.64, 9.528], [5.118, 1.24, 3.49], [0.307, 3.365, 3.185], [1.558, 2.11, 8.25], [0.766, 5.826, 2.763], [0.632, 6.786, 0.048], [7.577, 6.095, 0.596], [4.454, 9.708, 9.269], [3.204, 10.367, 1.745], [5.052, 3.654, 2.136], [9.822, 0.91, 10.755], [1.059, 3.41, 5.817], [3.907, 0.588, 5.654], [2.047, 9.072, 10.305], [10.057, 1.719, 1.934], [1.504, 10.011, 4.032], [9.119, 2.884, 4.345], [2.921, 4.404, 3.85], [4.748, 2.331, 10.673], [7.51, 4.019, 6.137], [5.952, 10.068, 6.513], [4.524, 8.602, 0.731], [0.597, 0.167, 1.567], [8.791, 7.577, 2.414], [7.769, 8.801, 4.589], [0.814, 6.183, 5.355], [6.683, 6.517, 5.478], [10.055, 0.012, 3.985], [2.991, 7.632, 2.898], [0.46, 2.882, 0.347], [10.026, 2.385, 7.162], [10.045, 9.489, 0.706], [4.748, 3.316, 5.096], [0.076, 7.835, 7.48], [5.973, 7.736, 8.138], [7.563, 2.483, 11.043], [4.17, 9.705, 4.41], [2.811, 2.852, 1.526], [2.301, 1.562, 3.477], [5.828, 7.441, 2.972], [8.29, 0.004, 1.742], [11.161, 9.492, 9.228], [9.656, 7.719, 10.192], [7.196, 8.997, 0.477], [6.495, 0.237, 9.055], [8.828, 7.5, 7.148], [5.957, 10.151, 2.842], [5.48, 11.119, 0.259], [3.157, 5.67, 0.895], [10.08, 5.108, 6.951], [9.035, 4.066, 1.063], [7.171, 2.848, 8.3], [9.48, 10.186, 6.929]], "Ta": [[8.45, 7.692, 0.574], [1.201, 4.562, 4.394], [6.351, 1.931, 9.749], [1.797, 6.769, 1.652], [0.996, 2.086, 2.039], [4.484, 8.785, 2.65], [5.751, 3.024, 6.632], [9.849, 2.734, 11.16], [4.007, 4.049, 0.425], [7.168, 4.186, 1.359], [2.372, 10.765, 5.481], [8.992, 3.817, 7.781], [6.602, 6.16, 7.351], [0.192, 8.595, 10.983], [9.21, 10.004, 5.064], [7.468, 7.116, 3.82], [9.518, 8.796, 8.324], [6.074, 9.672, 8.296], [10.409, 6.8, 5.998], [1.749, 8.545, 8.332], [8.616, 1.422, 3.302], [3.932, 2.696, 3.408], [5.584, 11.112, 4.769], [3.06, 2.132, 9.286], [3.89, 10.225, 11.074]]}}, "structure_relaxed_by_dft": {"cubic_cell_side_angstrom": 11.162, "positions_angstrom": {"Al": [[9.886, 0.011, 1.04], [6.708, 10.465, 1.3], [0.445, 2.049, 6.78], [1.546, 10.083, 2.341], [8.233, 4.378, 4.541]], "O": [[7.809, 9.271, 8.93], [1.051, 8.596, 1.552], [7.332, 2.515, 2.405], [7.83, 5.354, 8.429], [7.315, 5.034, 3.129], [2.535, 9.465, 6.858], [2.777, 3.824, 10.034], [5.765, 4.538, 11.078], [2.594, 6.988, 8.378], [0.965, 0.549, 6.057], [2.801, 0.557, 10.31], [9.082, 5.958, 4.651], [5.222, 4.832, 7.42], [7.622, 0.143, 4.462], [10.278, 8.41, 4.927], [4.525, 2.209, 8.08], [6.219, 1.35, 6.003], [9.705, 3.624, 9.447], [5.147, 1.256, 3.443], [0.321, 3.298, 3.173], [1.489, 2.077, 8.205], [0.687, 5.76, 2.768], [0.653, 6.725, 0.028], [7.499, 6.082, 0.617], [4.366, 9.671, 9.173], [3.173, 10.294, 1.746], [5.054, 3.672, 2.084], [9.768, 0.872, 10.655], [1.039, 3.361, 5.785], [3.894, 0.616, 5.616], [2.061, 9.024, 10.283], [10.002, 1.728, 1.894], [1.449, 9.895, 4.019], [9.08, 2.882, 4.352], [2.921, 4.387, 3.827], [4.665, 2.31, 10.616], [7.436, 4.03, 6.116], [5.931, 9.951, 6.443], [4.481, 8.539, 0.709], [0.583, 0.141, 1.531], [8.759, 7.544, 2.394], [7.725, 8.774, 4.546], [0.871, 6.156, 5.355], [6.63, 6.499, 5.446], [10.022, 0.015, 3.898], [2.946, 7.568, 2.928], [0.504, 2.835, 0.299], [9.899, 2.305, 7.099], [9.937, 9.405, 0.715], [4.752, 3.305, 5.042], [0.09, 7.781, 7.453], [5.896, 7.649, 8.128], [7.537, 2.435, 10.977], [4.105, 9.67, 4.376], [2.817, 2.855, 1.513], [2.345, 1.489, 3.42], [5.786, 7.383, 2.936], [8.218, 0.033, 1.727], [11.131, 9.447, 9.172], [9.609, 7.667, 10.112], [7.122, 8.97, 0.465], [6.457, 0.213, 8.946], [8.768, 7.437, 7.114], [5.909, 10.08, 2.822], [5.44, 11.098, 0.217], [3.153, 5.668, 0.911], [10.016, 5.043, 6.886], [9.002, 4.068, 1.031], [7.1, 2.813, 8.272], [9.43, 10.147, 6.892]], "Ta": [[8.391, 7.678, 0.561], [1.199, 4.531, 4.379], [6.279, 1.874, 9.719], [1.758, 6.706, 1.68], [1.014, 2.056, 2.004], [4.44, 8.712, 2.629], [5.691, 2.998, 6.617], [9.799, 2.701, 11.074], [3.993, 4.062, 0.38], [7.13, 4.18, 1.326], [2.368, 10.691, 5.419], [8.91, 3.768, 7.734], [6.554, 6.098, 7.316], [0.188, 8.529, 10.917], [9.182, 9.95, 5.018], [7.432, 7.072, 3.795], [9.466, 8.757, 8.267], [6.017, 9.578, 8.235], [10.364, 6.744, 5.973], [1.779, 8.502, 8.291], [8.583, 1.431, 3.288], [3.941, 2.688, 3.353], [5.56, 11.042, 4.745], [2.982, 2.134, 9.249], [3.82, 10.166, 10.99]]}}, "run_times": ["melt and quench on the learned potential PET-MAD-S 1.6 (with VASP's single points, to correct its pressure), 5 runs (99 to 100 atoms): 6,946 to 9,806 s each on 4 vCPUs (AMD EPYC).", "r²SCAN+rVV10 relaxation in VASP, 6 runs (99 to 100 atoms): 428 to 1,641 s each on 16 vCPUs (AMD EPYC, Intel Xeon).", "r²SCAN response to a field in VASP, 4 runs (99 to 100 atoms): 1,171 to 2,159 s each on 16 vCPUs (AMD EPYC, Intel Xeon).", "r²SCAN+rVV10 force constants in VASP, 4 runs (99 to 100 atoms): 468 to 894 s each on 16 vCPUs (AMD EPYC, Intel Xeon).", "r²SCAN+rVV10 elastic constants in VASP, 6 runs (99 to 100 atoms): 626 to 1,293 s each on 16 vCPUs (AMD EPYC, Intel Xeon).", "HSE06 levels in VASP, 4 runs (99 to 100 atoms): 209 to 467 s each on 16 vCPUs (AMD EPYC).", "r²SCAN optical spectrum in VASP, 4 runs (99 to 100 atoms): 417 to 936 s each on 16 vCPUs (AMD EPYC, Intel Xeon).", "melt and quench on the learned potential PET-MAD-S 1.6 (99 atoms): 3,576 s on 4 vCPUs (Intel Xeon)."]}